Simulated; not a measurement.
{"subject": "A step of wet etching: the Ga–N bond of GaCl₂(H₂O)–NH₂, attacked in water by Br₂, as an oxidant, with 3 further water molecules", "context": "The cluster is a free molecule that stands for one site of GaN, with no lattice to hold it. A metal starts with at most four neighbours here, fewer than it has in many solids, and so may react far more easily than its film. Its levels include its uptake of water, which is taken to be fast, so they aren't like for like with a nonmetal's. It can take up only the case's own few waters, which it shares with any second metal, so it may still have too few. The etchant is met in bromine water, and HBr with an oxidant. Clusters and etchants are crossed systematically, so this needn't be a workable etch, and one step's rate isn't a film's etch rate.", "cluster_smiles": "[OH2]->[Ga:1]([Cl])([Cl])[NH2:2]", "etchant_smiles": "[Br:3][Br:4]", "numbered_atoms": "1 is the centre, 2 leaves it, and 3 or an atom like it attacks, and parts from 4. Protons on N, O, S and halogens are free to move, so the names are of the starting forms.", "total_charge": 0, "method": {"search": "A learned potential (OrbMol-v2), with a correction for the solvent that we fitted to DFT, searched at random for the complexes, intermediates and saddles, with protons passing directly or by way of the other molecules. It kept only paths on which the named etchant breaks the named bond, though a water may bind the centre too, and which leave the cluster's other bonds whole. So an attack by another of the molecules, on another bond or on a capping group may be faster. Most of that search ran on a quicker network that we taught to copy the potential, which then refined the lowest. A second search tried more of the waters on each metal, and other ways of sharing them and their protons, at the minima and saddles of the likelier paths, and a third did so again at those that then seemed to decide the barrier. DFT converged those that seemed clearly lower, and ωB97M-V chose among them. B3LYP-D4 binds each of a metal's ligands about 10 kJ/mol more weakly than ωB97M-V. That, and its liking for H₃O⁺, were then allowed for in choosing those forms, the paths and the side wells. All structures are closed shells, so no path by way of radicals, or of the solid's own electrons and holes, was searched.", "structures_and_vibrations": "B3LYP-D4 in PySCF, in a C-PCM continuum of water with SMD's radii (but at least 2 Å for metals), then converged the lowest candidates, followed each saddle downhill to both its ends by relaxations in short steps, and gave the vibrations, by differences of its forces. Its basis is def2-SVP on H to F, and def2-TZVP on heavier atoms without the main groups' f functions, with diffuse functions on N, chalcogens and halogens. Every structure, vibration and energy here is from DFT or beyond. ", "energies": "Final energies are single points by PySCF, in the def2-TZVPD basis with density fitting, in SMD's continuum of water at 25 °C, with SMD18's radii for Br and I and at least 2 Å for each metal. Elements past Kr have def2's scalar-relativistic core potentials, and there is no other relativity, no spin–orbit coupling and no counterpoise correction. The second continuum is C-PCM, with 1.2 times the van der Waals radii (1.32 Å for H, and at least 2.4 Å for metals) and no surface tensions. The values in a vacuum are on the same structures. There most ions with two or more negative charges don't bind their last electrons, which only the basis holds in. CCSD(T) is a composite estimate of its basis limit in a vacuum, with ωB97M-V's solvation energy added: Hartree–Fock in quadruple zeta, MP2's correlation extrapolated from triple and quadruple zeta (both by PySCF), and Psi4's DLPNO-CCSD(T) less its local MP2 in triple zeta, with its normal cut-offs, but for a tight one on pairs and looser ones on triples. The bases are jun-cc-pV(n+d)Z for H, B to F and Al to Cl, cc-pwCVnZ for the d block, and aug-cc-pwCVnZ less its highest diffuse shell for the heavier p block, with core potentials from Cu on. The d block's outer cores and the heavier p block's d shells are correlated, and other cores are frozen. On 14 small reactions of ours, the local approximation was 0.014 eV (0.6% of their mean size) from canonical CCSD(T) on average, and at most 0.04 eV (3%), and bound every complex a little too weakly.", "charges_and_bond_orders": "Charges, Wiberg's bond orders (both in intrinsic atomic orbitals) and frontier levels are ωB97M-V's in SMD. Atoms are numbered by their lines in that point's own structure, and angles are in degrees.", "free_energies": "A free energy adds to each method's energy the zero-point and thermal terms of a rigid rotor and harmonic oscillator, with Grimme's free-rotor entropy for soft modes, at 1 mol/L. Each state is the lowest arrangement that was found for it, with no symmetry number or entropy of conformers, so values are for one bond. Changes of conformer and of hydrogen bonds, the moves of protons away from an intermediate's centre or within the reactants' and products' complexes, and a metal's uptake of water are all taken to be fast.", "barriers_and_rates": "The barrier is the largest rise in free energy along the path, from the separate reactants, their complex, or any intermediate that is reached before that rise's top. B3LYP-D4, with estimated thermal terms, judges which minima off the path are so reached. But where such a minimum seemed deep enough to raise the barrier, and its way in lay within about 30 kJ/mol of that top, ωB97M-V at 25 °C settles it for all methods. Every method's barrier is along the path that is lowest by ωB97M-V, which needn't be its own lowest. Rates are Eyring's, with no tunnelling or recrossing. The continuum is that of pure water at 25 °C at every temperature, which is a rough stand-in for a hot or concentrated bath, and its own entropy is counted in the energy. Bringing molecules together costs a gas's entropy here, so a barrier from the separate reactants probably grows too fast with temperature, by roughly 15 kJ/mol in 100 K, and these rates give no reliable activation energy."}, "known_errors": "These calculations missed their check against measurements, in every method. On 31 measured rates of molecules in water, ωB97M-V's barriers are 13 kJ/mol (17%) off on average, which is over a hundredfold in rate. It orders 49 of 53 clearly different pairs of molecules' rates rightly, but its differences are about as far off as the measured ones are large. Against 19 etch rates of Si, Ge and their compounds, each taken as one site's barrier, it's 27 kJ/mol (30%) off, and orders only 16 of 21 clear pairs rightly, so it doesn't predict selectivities. Its 22 activation energies are 30 kJ/mol (51%) too low on average. No molecule tested an oxidation, fluoride's attack on Si, or any bond of Si or Ge but Si–O, and nothing tested HfO₂, ZrO₂, a low-k film or any III–V compound but AlN. For metals, ωB97M-V's barriers are 15 kJ/mol (29%) too low on average for eight exchanges on dissolved Al and Ga. Against nine etch rates of metals' oxides they are 44 (54%) too low, and order only 8 of 14 clear pairs rightly. The products' complex is the lowest oxidised form that was found, which may lie further steps beyond the last saddle. In our own tests, three new searches in place of the one, with an earlier and less thorough way of following them up, moved 102 barriers by 4 kJ/mol (6%) on average, 13 of them by over 10, and by at most 26. Converging and vibrating the structures again in a triple-zeta basis on every atom moved 21 smaller cases' barriers by 1.2 kJ/mol (1.4%) on average, and by at most 4. The forces leave out the grid's response. Adding it, on a finer grid, moved 34 structures' free energies by 0.3 kJ/mol on average (0.4% of a typical barrier), and by at most 3.", "separate_reactants": {"about": "The zero of every level is the cluster alone at 1 mol/L, and the etchant together with its waters at 1 mol/L, each in the continuum. The cluster's form has NH₃(Ga) and OH(Ga) in place of the named form's NH₂(Ga) and OH₂(Ga), since none was found that is clearly lower by ωB97M-V. Its metal has taken up no more water there, so the other levels include any that it then binds.", "cluster": {"centre": "Ga2", "centre's_charge": 1.08, "centre's_neighbours": [{"atoms": "Ga2–N1", "group": "NH₃, which leaves", "length_ang": 1.997, "bond_order": 0.48, "charge": -0.78, "hydrogen_bonds_accepted": 0}, {"atoms": "Ga2–O3", "group": "OH", "length_ang": 1.83, "bond_order": 0.7, "charge": -0.93, "hydrogen_bonds_accepted": 0, "angle_from_the_leaving_atom": 104}, {"atoms": "Ga2–Cl4", "group": "Cl", "length_ang": 2.214, "bond_order": 0.81, "charge": -0.44, "hydrogen_bonds_accepted": 0, "angle_from_the_leaving_atom": 106}, {"atoms": "Ga2–Cl5", "group": "Cl", "length_ang": 2.215, "bond_order": 0.81, "charge": -0.44, "hydrogen_bonds_accepted": 0, "angle_from_the_leaving_atom": 106}], "highest_filled_eV": -10.737, "lowest_empty_eV": 0.388}, "etchant_with_its_waters": {"molecules": "Br₂ + 3 H₂O", "highest_filled_eV": -10.141}}, "mechanism": "oxidation in several steps", "lowest_path_found": [{"point": "the reactants' complex", "molecules": "GaH₄NOCl₂ + Br₂ + 3 H₂O", "free_energy_at_25_C_kJ_per_mol": {"ωB97M-V": 28.7, "PBE0-D3(BJ)": 23.2, "r²SCAN-D4": 23.7, "LC-ωPBE-D3(BJ)": 28.1, "ωB97M-V in C-PCM": 22.5}, "energy_without_thermal_terms_by_ωB97M-V_kJ_per_mol": -36.5, "centre": "Ga2", "centre's_charge": 1.05, "centre's_neighbours": [{"atoms": "Ga2–N5", "group": "NH₃, which leaves", "length_ang": 1.99, "bond_order": 0.48, "charge": -0.79, "hydrogen_bonds_accepted": 0}, {"atoms": "Ga2–O1", "group": "OH", "length_ang": 1.835, "bond_order": 0.67, "charge": -0.89, "hydrogen_bonds_accepted": 1, "angle_from_the_leaving_atom": 111}, {"atoms": "Ga2–Cl3", "group": "Cl", "length_ang": 2.217, "bond_order": 0.82, "charge": -0.43, "hydrogen_bonds_accepted": 0, "angle_from_the_leaving_atom": 106}, {"atoms": "Ga2–Cl4", "group": "Cl", "length_ang": 2.211, "bond_order": 0.83, "charge": -0.43, "hydrogen_bonds_accepted": 0, "angle_from_the_leaving_atom": 106}]}, {"point": "held point 1", "what": "No lower saddle was found for this part, in which N5–Br7 forms. In its place this is the structure relaxed with N5–Br7 held apart, from which DFT falls to the bonded side when it's let go.", "force_left_on_that_bond_eV_per_ang": 0.14, "free_energy_at_25_C_kJ_per_mol": {"ωB97M-V": 87.2, "PBE0-D3(BJ)": 86.7, "r²SCAN-D4": 91.0, "LC-ωPBE-D3(BJ)": 88.6, "ωB97M-V in C-PCM": 83.7}, "energy_without_thermal_terms_by_ωB97M-V_kJ_per_mol": 40.8, "centre": "Ga2", "centre's_charge": 1.02, "centre's_neighbours": [{"atoms": "Ga2–N5", "group": "NH₂, which leaves", "length_ang": 1.86, "bond_order": 0.82, "charge": -1.03, "hydrogen_bonds_accepted": 0}, {"atoms": "Ga2–O1", "group": "OH₂", "length_ang": 1.942, "bond_order": 0.45, "charge": -0.72, "hydrogen_bonds_accepted": 0, "angle_from_the_leaving_atom": 107}, {"atoms": "Ga2–Cl3", "group": "Cl", "length_ang": 2.256, "bond_order": 0.74, "charge": -0.45, "hydrogen_bonds_accepted": 1, "angle_from_the_leaving_atom": 117}, {"atoms": "Ga2–Cl4", "group": "Cl", "length_ang": 2.214, "bond_order": 0.83, "charge": -0.43, "hydrogen_bonds_accepted": 0, "angle_from_the_leaving_atom": 115}], "other_changing_bonds": [{"atoms": "N5–Br7", "length_ang": 3.855, "bond_order": 0}]}, {"point": "intermediate 1", "what": "an intermediate with the bond whole, and no new group other than water on the metal", "molecules": "GaH₄NOBr₂Cl₂ + 3 H₂O", "free_energy_at_25_C_kJ_per_mol": {"ωB97M-V": 47.5, "PBE0-D3(BJ)": 24.3, "r²SCAN-D4": 16.8, "LC-ωPBE-D3(BJ)": 51.4, "ωB97M-V in C-PCM": 42.1}, "energy_without_thermal_terms_by_ωB97M-V_kJ_per_mol": -24.3, "centre": "Ga2", "centre's_charge": 1.06, "centre's_neighbours": [{"atoms": "Ga2–N5", "group": "NH₂(Br), which leaves", "length_ang": 1.952, "bond_order": 0.55, "charge": -0.8, "hydrogen_bonds_accepted": 0}, {"atoms": "Ga2–O1", "group": "OH₂", "length_ang": 1.906, "bond_order": 0.5, "charge": -0.73, "hydrogen_bonds_accepted": 0, "angle_from_the_leaving_atom": 107}, {"atoms": "Ga2–Cl3", "group": "Cl", "length_ang": 2.195, "bond_order": 0.86, "charge": -0.4, "hydrogen_bonds_accepted": 0, "angle_from_the_leaving_atom": 111}, {"atoms": "Ga2–Cl4", "group": "Cl", "length_ang": 2.191, "bond_order": 0.87, "charge": -0.4, "hydrogen_bonds_accepted": 0, "angle_from_the_leaving_atom": 110}]}, {"point": "saddle 1", "what": "Between the two ends of its descents, Br6–Br7 breaks.", "unstable_mode_per_cm": "27i", "that_mode_mostly_changes": ["Br6–Br7"], "free_energy_at_25_C_kJ_per_mol": {"ωB97M-V": 56.4, "PBE0-D3(BJ)": 52.3, "r²SCAN-D4": 56.9, "LC-ωPBE-D3(BJ)": 54.0, "ωB97M-V in C-PCM": 48.3}, "energy_without_thermal_terms_by_ωB97M-V_kJ_per_mol": -18.9, "centre": "Ga2", "centre's_charge": 1.05, "centre's_neighbours": [{"atoms": "Ga2–N5", "group": "NH₂(Br), which leaves", "length_ang": 2.004, "bond_order": 0.47, "charge": -0.7, "hydrogen_bonds_accepted": 0}, {"atoms": "Ga2–O1", "group": "OH₂", "length_ang": 1.901, "bond_order": 0.51, "charge": -0.72, "hydrogen_bonds_accepted": 0, "angle_from_the_leaving_atom": 103}, {"atoms": "Ga2–Cl3", "group": "Cl", "length_ang": 2.177, "bond_order": 0.89, "charge": -0.38, "hydrogen_bonds_accepted": 0, "angle_from_the_leaving_atom": 108}, {"atoms": "Ga2–Cl4", "group": "Cl", "length_ang": 2.177, "bond_order": 0.9, "charge": -0.38, "hydrogen_bonds_accepted": 0, "angle_from_the_leaving_atom": 109}], "other_changing_bonds": [{"atoms": "Br6–Br7", "length_ang": 3.635, "bond_order": 0}]}, {"point": "intermediate 2", "what": "an intermediate with the bond whole, and no new group other than water on the metal, after the oxidant has split", "molecules": "GaH₈NO₃BrCl₂⁺ + Br⁻ + H₂O", "free_energy_at_25_C_kJ_per_mol": {"ωB97M-V": 24.3, "PBE0-D3(BJ)": 34.3, "r²SCAN-D4": 28.3, "LC-ωPBE-D3(BJ)": 30.9, "ωB97M-V in C-PCM": 12.0}, "energy_without_thermal_terms_by_ωB97M-V_kJ_per_mol": -50.8, "centre": "Ga2", "centre's_charge": 1.02, "centre's_neighbours": [{"atoms": "Ga2–N5", "group": "NH₂(Br), which leaves", "length_ang": 2.13, "bond_order": 0.37, "charge": -0.66, "hydrogen_bonds_accepted": 0}, {"atoms": "Ga2–O1", "group": "OH₂", "length_ang": 2.026, "bond_order": 0.39, "charge": -0.69, "hydrogen_bonds_accepted": 0, "angle_from_the_leaving_atom": 172}, {"atoms": "Ga2–Cl3", "group": "Cl", "length_ang": 2.286, "bond_order": 0.73, "charge": -0.49, "hydrogen_bonds_accepted": 0, "angle_from_the_leaving_atom": 93}, {"atoms": "Ga2–Cl4", "group": "Cl", "length_ang": 2.308, "bond_order": 0.69, "charge": -0.49, "hydrogen_bonds_accepted": 0, "angle_from_the_leaving_atom": 88}, {"atoms": "Ga2–O9", "group": "OH₂", "length_ang": 2.118, "bond_order": 0.32, "charge": -0.69, "hydrogen_bonds_accepted": 0, "angle_from_the_leaving_atom": 83}, {"atoms": "Ga2–O10", "group": "OH₂", "length_ang": 2.05, "bond_order": 0.36, "charge": -0.68, "hydrogen_bonds_accepted": 0, "angle_from_the_leaving_atom": 91}], "imaginary_modes_counted_as_real_per_cm": ["9i"]}, {"point": "saddle 2", "what": "Between the two ends of its descents, Ga2–Br7 forms.", "unstable_mode_per_cm": "51i", "that_mode_mostly_changes": ["Ga2–Br7"], "free_energy_at_25_C_kJ_per_mol": {"ωB97M-V": 45.4, "PBE0-D3(BJ)": 54.3, "r²SCAN-D4": 52.0, "LC-ωPBE-D3(BJ)": 52.7, "ωB97M-V in C-PCM": 33.0}, "energy_without_thermal_terms_by_ωB97M-V_kJ_per_mol": -33.5, "centre": "Ga2", "centre's_charge": 0.93, "centre's_neighbours": [{"atoms": "Ga2–N5", "group": "NH₂(Br), which leaves", "length_ang": 2.119, "bond_order": 0.39, "charge": -0.66, "hydrogen_bonds_accepted": 0}, {"atoms": "Ga2–Cl3", "group": "Cl", "length_ang": 2.256, "bond_order": 0.76, "charge": -0.46, "hydrogen_bonds_accepted": 0, "angle_from_the_leaving_atom": 93}, {"atoms": "Ga2–Cl4", "group": "Cl", "length_ang": 2.242, "bond_order": 0.77, "charge": -0.46, "hydrogen_bonds_accepted": 0, "angle_from_the_leaving_atom": 99}, {"atoms": "Ga2–Br7", "group": "Br", "length_ang": 3.114, "bond_order": 0.26, "charge": -0.68, "hydrogen_bonds_accepted": 1, "angle_from_the_leaving_atom": 74}, {"atoms": "Ga2–O8", "group": "OH₂", "length_ang": 2.016, "bond_order": 0.41, "charge": -0.7, "hydrogen_bonds_accepted": 0, "angle_from_the_leaving_atom": 161}, {"atoms": "Ga2–O9", "group": "OH₂", "length_ang": 2.078, "bond_order": 0.35, "charge": -0.69, "hydrogen_bonds_accepted": 0, "angle_from_the_leaving_atom": 82}]}, {"point": "intermediate 3", "what": "an intermediate with the bond whole, and a new group other than water on the metal, after the oxidant has split", "molecules": "GaH₂NBr₂Cl₂ + 4 H₂O", "free_energy_at_25_C_kJ_per_mol": {"ωB97M-V": 26.4, "PBE0-D3(BJ)": 20.0, "r²SCAN-D4": 31.4, "LC-ωPBE-D3(BJ)": 21.8, "ωB97M-V in C-PCM": 19.3}, "energy_without_thermal_terms_by_ωB97M-V_kJ_per_mol": -37.8, "centre": "Ga2", "centre's_charge": 0.8, "centre's_neighbours": [{"atoms": "Ga2–N5", "group": "NH₂(Br), which leaves", "length_ang": 1.999, "bond_order": 0.48, "charge": -0.7, "hydrogen_bonds_accepted": 0}, {"atoms": "Ga2–Cl3", "group": "Cl", "length_ang": 2.197, "bond_order": 0.84, "charge": -0.4, "hydrogen_bonds_accepted": 0, "angle_from_the_leaving_atom": 106}, {"atoms": "Ga2–Cl4", "group": "Cl", "length_ang": 2.215, "bond_order": 0.8, "charge": -0.4, "hydrogen_bonds_accepted": 1, "angle_from_the_leaving_atom": 105}, {"atoms": "Ga2–Br7", "group": "Br", "length_ang": 2.343, "bond_order": 0.91, "charge": -0.34, "hydrogen_bonds_accepted": 0, "angle_from_the_leaving_atom": 107}]}, {"point": "saddle 3", "what": "Between the two ends of its descents, Ga2–N5 breaks.", "unstable_mode_per_cm": "10i", "that_mode_mostly_changes": ["Ga2–N5"], "free_energy_at_25_C_kJ_per_mol": {"ωB97M-V": 40.3, "PBE0-D3(BJ)": 40.6, "r²SCAN-D4": 45.2, "LC-ωPBE-D3(BJ)": 43.6, "ωB97M-V in C-PCM": 32.9}, "energy_without_thermal_terms_by_ωB97M-V_kJ_per_mol": -22.6, "centre": "Ga2", "centre's_charge": 0.84, "centre's_neighbours": [{"atoms": "Ga2–N5", "group": "NH₂(Br), which leaves", "length_ang": 3.075, "bond_order": 0.07, "charge": -0.68, "hydrogen_bonds_accepted": 0}, {"atoms": "Ga2–Cl3", "group": "Cl", "length_ang": 2.209, "bond_order": 0.81, "charge": -0.41, "hydrogen_bonds_accepted": 0, "angle_from_the_leaving_atom": 71}, {"atoms": "Ga2–Cl4", "group": "Cl", "length_ang": 2.232, "bond_order": 0.79, "charge": -0.44, "hydrogen_bonds_accepted": 0, "angle_from_the_leaving_atom": 173}, {"atoms": "Ga2–Br7", "group": "Br", "length_ang": 2.352, "bond_order": 0.88, "charge": -0.35, "hydrogen_bonds_accepted": 0, "angle_from_the_leaving_atom": 78}, {"atoms": "Ga2–O10", "group": "OH₂", "length_ang": 1.917, "bond_order": 0.48, "charge": -0.72, "hydrogen_bonds_accepted": 0, "angle_from_the_leaving_atom": 74}]}, {"point": "the products' complex", "molecules": "GaHOBrCl₂⁻ + H₃NBr⁺ + 3 H₂O", "free_energy_at_25_C_kJ_per_mol": {"ωB97M-V": 22.7, "PBE0-D3(BJ)": 16.3, "r²SCAN-D4": 23.5, "LC-ωPBE-D3(BJ)": 17.4, "ωB97M-V in C-PCM": 14.0}, "energy_without_thermal_terms_by_ωB97M-V_kJ_per_mol": -43.5, "centre": "Ga2", "centre's_charge": 0.85, "centre's_neighbours": [{"atoms": "Ga2–N5", "group": "NH₃(Br), which leaves", "length_ang": 3.743, "bond_order": 0, "charge": -0.54, "hydrogen_bonds_accepted": 0}, {"atoms": "Ga2–Cl3", "group": "Cl", "length_ang": 2.235, "bond_order": 0.77, "charge": -0.42, "hydrogen_bonds_accepted": 1}, {"atoms": "Ga2–Cl4", "group": "Cl", "length_ang": 2.215, "bond_order": 0.81, "charge": -0.43, "hydrogen_bonds_accepted": 0}, {"atoms": "Ga2–Br7", "group": "Br", "length_ang": 2.36, "bond_order": 0.88, "charge": -0.36, "hydrogen_bonds_accepted": 0}, {"atoms": "Ga2–O9", "group": "OH", "length_ang": 1.865, "bond_order": 0.58, "charge": -0.84, "hydrogen_bonds_accepted": 2}]}], "barrier": {"at_25_C_kJ_per_mol": {"ωB97M-V": 87.2, "PBE0-D3(BJ)": 86.7, "r²SCAN-D4": 91.0, "LC-ωPBE-D3(BJ)": 88.6, "ωB97M-V in C-PCM": 83.7}, "range_over_the_methods_kJ_per_mol": 7.3, "that_range_as_percent_of_ωB97M-V's_barrier": 8, "by_ωB97M-V_it_runs": "from the separate reactants to held point 1", "its_parts_by_ωB97M-V_kJ_per_mol": {"energy_in_a_vacuum": -42.1, "the_continuum": 83.0, "zero_point_energy": -4.0, "thermal_enthalpy": 2.8, "minus_T_times_entropy": 47.6}, "the_same_rise_by_the_structures'_B3LYP-D4_kJ_per_mol": 87.3}, "rates": [{"celsius": 25, "barrier_by_ωB97M-V_kJ_per_mol": 87.2, "log10_of_the_rate_per_second_with_1_mol_per_L_of_etchant": {"ωB97M-V": -2.5, "PBE0-D3(BJ)": -2.4, "r²SCAN-D4": -3.1, "LC-ωPBE-D3(BJ)": -2.7, "ωB97M-V in C-PCM": -1.9}}, {"celsius": 80, "barrier_by_ωB97M-V_kJ_per_mol": 97.1, "log10_of_the_rate_per_second_with_1_mol_per_L_of_etchant": {"ωB97M-V": -1.5, "PBE0-D3(BJ)": -1.4, "r²SCAN-D4": -2.1, "LC-ωPBE-D3(BJ)": -1.7, "ωB97M-V in C-PCM": -1.0}}], "net_reaction": {"about": "That bond's reaction with the neutral reagent, between separate molecules in the continuum with no explicit water, each at 1 mol/L but for water, which is pure. The form of [NH2][Ga](<-[OH2])([Cl])[Cl] that is used has NH₃(Ga) and OH(Ga) in place of the named form's NH₂(Ga) and OH₂(Ga), since none was found that is clearly lower by ωB97M-V. The path's own products may differ from these, as by taking up water. Against eight measured equilibria, ωB97M-V's net reactions are 28 kJ/mol (109%) too favourable for the four in which HF replaces a borate's OH, and 6 (47%) off on average for the rest.", "smiles": "BrBr + [NH2][Ga](<-[OH2])([Cl])[Cl] >> NBr + [OH2]->[Ga]([Cl])([Cl])[Br]", "free_energy_at_25_C_kJ_per_mol": {"ωB97M-V": 31.4, "PBE0-D3(BJ)": 32.3, "r²SCAN-D4": 33.0, "LC-ωPBE-D3(BJ)": 36.6, "CCSD(T)": 37.7, "ωB97M-V in C-PCM": 38.0}, "energy_without_thermal_terms_by_ωB97M-V_kJ_per_mol": 33.5}, "other_saddles_or_held_points": {"about": "These are the structures' own B3LYP-D4 energies, with no thermal terms, above the reactants' complex. None is on the paths above.", "list": [{"between": ["the products' complex", "intermediate 2"], "is_a_saddle": true, "energy_kJ_per_mol": 53.4, "changing_bonds_ang": ["Ga–N 2.94"]}, {"between": ["intermediate 1", "a side reaction's product"], "is_a_saddle": true, "energy_kJ_per_mol": 63.4, "changing_bonds_ang": ["N–Br 3.38", "Br–O 3.41"]}]}, "starts_in_the_search": 10322, "doubts": ["Some of these results are doubtful; see the notes after them."], "series": ["GaCl₂(H₂O) bound to an element of group V, in which what changes is the group that leaves", "GaCl₂(H₂O)–NH₂ with each etchant"], "structures_ang": {"the separate cluster": ["N -0.244 0.197 1.296", "Ga 0.060 0.145 -0.677", "O 0.556 -1.590 -0.988", "Cl 1.630 1.647 -1.102", "Cl -1.857 0.738 -1.616", "H -0.501 1.136 1.623", "H -0.998 -0.441 1.576", "H 0.755 -1.748 -1.923", "H 0.599 -0.084 1.810"], "the reactants' complex": ["O 1.147 1.113 0.629", "Ga 1.842 -0.081 -0.578", "Cl 2.799 0.900 -2.320", "Cl 3.228 -1.435 0.487", "N 0.415 -1.253 -1.320", "Br -2.494 1.178 -0.658", "Br -4.219 -0.446 -0.529", "O -0.534 2.884 -0.774", "O -0.404 -0.112 2.454", "O -0.923 -2.346 0.974", "H -0.244 -0.732 -1.907", "H 0.608 1.798 0.181", "H -0.120 -1.700 -0.543", "H 0.808 -2.001 -1.901", "H -0.293 3.037 -1.703", "H -0.816 3.752 -0.439", "H 0.185 0.369 1.809", "H 0.148 -0.263 3.236", "H -0.390 -3.077 1.322", "H -0.739 -1.585 1.581"], "held point 1": ["O -0.183 -0.090 0.957", "Ga 1.264 -1.067 0.106", "Cl 0.172 -2.586 -1.154", "Cl 2.253 -2.107 1.793", "N 2.315 0.185 -0.780", "Br 1.600 4.617 3.464", "Br 1.644 2.842 1.931", "O -2.063 -1.561 2.062", "O -0.604 0.094 -2.974", "O -1.190 1.577 -0.757", "H -0.629 0.578 0.332", "H -0.902 -0.649 1.385", "H 1.965 0.438 -1.706", "H 3.292 -0.094 -0.879", "H -1.936 -1.663 3.019", "H -2.037 -2.467 1.712", "H -0.441 -0.794 -2.604", "H -1.315 -0.034 -3.621", "H -1.055 1.087 -1.609", "H -2.150 1.693 -0.676"], "intermediate 1": ["O 1.141 1.097 0.180", "Ga 2.155 0.281 -1.213", "Cl 4.272 0.460 -0.662", "Cl 1.610 1.287 -3.082", "N 1.610 -1.592 -1.290", "Br -3.147 -2.214 -0.950", "Br -0.480 -1.887 -1.189", "O 0.314 -0.335 2.152", "O -2.295 0.110 1.328", "O -1.197 2.051 -0.290", "H 0.920 0.523 0.997", "H 0.247 1.523 -0.085", "H 1.995 -2.139 -0.512", "H 1.919 -2.046 -2.157", "H -0.653 -0.238 1.979", "H 0.461 0.062 3.025", "H -2.673 -0.598 0.763", "H -2.997 0.341 1.956", "H -1.493 1.910 -1.203", "H -1.710 1.405 0.254"], "saddle 1": ["O 0.230 0.072 1.409", "Ga 0.798 -1.668 0.896", "Cl -0.515 -3.157 1.788", "Cl 2.935 -1.861 1.266", "N 0.479 -1.691 -1.083", "Br 1.141 -0.112 -1.955", "Br 0.402 3.400 -1.380", "O -1.651 1.202 0.008", "O -2.193 -1.148 -1.406", "O 1.851 2.036 1.243", "H -2.349 1.669 0.494", "H -0.582 0.458 0.938", "H -0.563 -1.669 -1.265", "H 0.890 -2.512 -1.548", "H -1.132 1.906 -0.458", "H 0.931 0.830 1.394", "H 1.511 2.507 0.441", "H -2.768 -1.724 -0.878", "H 2.752 1.758 1.011", "H -2.166 -0.294 -0.917"], "intermediate 2": ["O -1.460 1.167 0.395", "Ga 0.006 0.713 -0.927", "Cl -1.372 0.677 -2.750", "Cl 0.730 2.904 -0.998", "N 1.724 0.190 -2.074", "Br 1.844 -1.484 -2.990", "Br 0.752 -2.382 2.209", "O -1.860 -0.367 2.467", "O 1.338 0.436 0.696", "O -0.409 -1.267 -0.599", "H -1.600 0.553 1.191", "H -1.394 2.071 0.746", "H 2.554 0.237 -1.471", "H 1.850 0.905 -2.800", "H -1.144 -1.041 2.502", "H -2.681 -0.876 2.371", "H 1.239 -0.378 1.256", "H 1.347 1.188 1.312", "H -1.324 -1.537 -0.786", "H -0.139 -1.707 0.249"], "saddle 2": ["O -1.520 -0.499 -2.759", "Ga 1.006 0.470 0.013", "Cl 1.730 1.388 -1.917", "Cl 2.786 -0.523 0.946", "N 1.083 2.323 1.038", "Br 2.771 3.209 1.203", "Br -1.741 1.856 -0.463", "O 0.292 -1.144 -0.962", "O -0.265 -0.030 1.579", "O -0.671 -2.648 1.109", "H -1.572 -3.007 1.129", "H -1.772 0.330 -2.297", "H 0.451 2.981 0.563", "H 0.729 2.215 1.997", "H -0.375 -0.955 -1.693", "H -1.138 -0.210 -3.604", "H -0.106 -3.331 1.504", "H -1.119 0.406 1.374", "H -0.109 -1.822 -0.363", "H -0.461 -1.006 1.604"], "intermediate 3": ["O 0.448 0.372 -2.308", "Ga -1.749 1.270 1.396", "Cl -3.856 0.977 0.848", "Cl -0.677 2.562 -0.050", "N -0.869 -0.517 1.228", "Br -1.517 -1.854 2.425", "Br -1.449 1.993 3.605", "O -1.203 -1.583 -1.299", "O 1.824 -0.277 1.672", "O 2.765 -0.211 -0.884", "H -2.114 -1.459 -1.609", "H -1.007 -0.919 0.261", "H 1.980 -0.037 -1.453", "H 3.091 -1.081 -1.162", "H -0.667 -0.928 -1.804", "H 0.096 1.160 -1.857", "H 0.511 0.615 -3.245", "H 0.172 -0.436 1.410", "H 2.011 0.589 2.066", "H 2.210 -0.237 0.758"], "saddle 3": ["O 1.860 0.415 1.014", "Ga -1.944 1.132 0.647", "Cl -1.010 2.612 -0.701", "Cl -2.817 2.279 2.352", "N -0.427 -0.358 -1.575", "Br 0.007 -2.205 -1.869", "Br -3.656 -0.179 -0.293", "O 2.266 0.960 -1.633", "O -1.050 -2.508 1.474", "O -0.627 0.068 1.545", "H 2.046 0.655 0.072", "H -0.779 -0.932 1.527", "H 2.239 1.131 1.546", "H -1.014 -0.114 -2.379", "H 2.287 1.899 -1.874", "H -0.423 -3.001 2.028", "H 3.066 0.578 -2.029", "H -0.850 -2.789 0.564", "H 0.354 0.233 1.302", "H 0.472 0.125 -1.715"], "the products' complex": ["O 0.794 2.130 -2.078", "Ga 2.198 -0.805 0.360", "Cl 3.170 -0.230 -1.569", "Cl 1.782 1.030 1.528", "N -1.069 0.412 -1.004", "Br -2.299 -0.179 -2.322", "Br 3.563 -2.326 1.540", "O -2.366 0.948 1.323", "O 0.512 -1.522 0.008", "O -1.255 -1.411 2.124", "H 0.670 2.351 -3.015", "H 1.583 1.558 -2.059", "H -0.472 -0.415 -0.691", "H -0.438 1.147 -1.427", "H -1.984 0.137 1.750", "H 0.542 -2.360 -0.481", "H -1.995 1.697 1.814", "H -1.606 0.767 -0.157", "H -0.745 -1.409 2.948", "H -0.584 -1.520 1.408"]}, "notes_on_the_results": {"doubts": ["For saddle 1: the surface is so flat that the vibrations don't confirm it as a saddle.", "For saddle 3: the surface is so flat that the vibrations don't confirm it as a saddle.", "The highest point of the climb is held point 1, and no saddle, so the barrier is only a rough one."]}, "run_times": ["search by a learned potential (OrbMol-v2) plus a model of solvation, 8 runs (9 to 20 atoms): 22 to 1,808 s each on 16 vCPUs (AMD EPYC, Intel Xeon).", "convergence of saddles, with the descents to their ends, by B3LYP-D4 in C-PCM water, in PySCF, 22 runs (20 atoms): 87 to 2,283 s each on 8 vCPUs (AMD EPYC, Intel Xeon).", "relaxation of the lowest candidates by B3LYP-D4 in C-PCM water, in PySCF, 6 runs (20 atoms): 447 to 649 s each on 8 vCPUs (AMD EPYC, Intel Xeon).", "vibrations by B3LYP-D4 in C-PCM water, in PySCF, 11 runs (20 atoms): 700 to 909 s each on 16 vCPUs (AMD EPYC, Intel Xeon).", "def2-TZVPD single points in PySCF, in four functionals in SMD water, and in ωB97M-V also in C-PCM and a vacuum, 18 runs (2 to 20 atoms): 29 to 1,324 s each on 4 vCPUs (AMD EPYC, Intel Xeon).", "relaxed scan of a bond by B3LYP-D4 in C-PCM water, in PySCF (20 atoms): 1,899 s on 8 vCPUs (Intel Xeon).", "search by a learned potential (OrbMol-v2) plus a model of solvation, 4 runs (2 to 9 atoms): 14 to 196 s each on 4 vCPUs (AMD EPYC).", "relaxation of the lowest candidates by B3LYP-D4 in C-PCM water, in PySCF, 5 runs (2 to 11 atoms): 14 to 268 s each on 4 vCPUs (AMD EPYC).", "vibrations by B3LYP-D4 in C-PCM water, in PySCF, 5 runs (2 to 11 atoms): 10 to 253 s each on 4 vCPUs (AMD EPYC, Intel Xeon)."]}